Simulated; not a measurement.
{"property": "XPS core-level shifts at a defect", "host": "4H-SiC", "formula": "SiC", "space_group": "P6_3mc", "defect": "F on a site of C next to P on a site of Si", "symbol": "F_C–P_Si(0)", "charge": 0, "series": ["Core-level shifts of P in 4H-SiC", "Core-level shifts of F in 4H-SiC", "Core-level shifts of the host's atoms around a guest on a site of C next to P on a site of Si in 4H-SiC"], "method": "Every value is calculated by DFT, and not measured, in the plane-wave PAW program VASP 6.6.1. The cell has 160 sites, on a lattice from r²SCAN in our DFT code, with one mean-value k-point, a cutoff of 410 eV and the PAW files C, F, P_GW and Si_GW. The start is the lowest state of this charge in an earlier search of many sites, shapes and spins, in r²SCAN and HSE06. Its relaxation is in the meta-GGA r²SCAN, as a closed shell. That state's bonds, charges and core levels are used to choose at most three atoms, within 5.5 Å of the defect. On that structure, r²SCAN, the screened hybrid HSE06 and the GGA PBEsol give each one's binding energy as the difference of two total energies (ΔSCF), without and with a whole core hole. Its electron leaves the cell, the valence electrons relax, and the atoms and the other core electrons are held. The hole has no spin, and there is no spin–orbit coupling. Such an energy holds a constant of the PAW file, so only its shift is given, from a reference in the same supercell. Our own code aligns each cell with the perfect one by its far atoms' core levels, and takes out the potential of a charged defect's images, as Kumagai and Oba's point charges (Phys. Rev. B 89, 195205) in the crystal's calculated static permittivity. Bader charges are from critic2, with the smooth valence density summed in the whole density's basins, so they can differ from all-electron ones. The warm-ups start from neutral atoms' density, which in a charged cell draws a harmless warning from VASP's mixer (BRMIX).", "definitions": "A positive shift is to a higher binding energy. It's that between two peaks of one sample, with one Fermi level, in the limit of few defects. A defect that moves the Fermi level also moves all the peaks together, which isn't counted. A charged defect's own potential is counted, with no screening by free carriers or by a nearby defect of the other sign. The initial-state part is from the Kohn–Sham core level in the ground state, and the screening part is the rest, which is negative where the electrons screen the hole better than at the reference. The final state is the one that an SCF with a closed shell reached, and there are no satellites, widths or intensities. Few atoms lie beside a dilute defect, so a shift doesn't show that its peak could be seen. A small v is a vacancy.", "lab_check": "This method missed its lab check, whose mark was a mean miss of 25%. On 36 shifts of a host's atom with one or two known bonds changed, r²SCAN's mean miss was 0.63 eV, or 56% of the measured shifts' mean size (59% in HSE06 and 52% in PBEsol). Of the 34 that were measured at 0.3 eV or more, it gave 33 the right sign and 1 almost no shift, but it gave the smaller shift of Si–H in silicon the wrong sign. All are lines of O, C, Si, Ge or As, so no metal's line was checked, and none was measured at a lone defect in a bulk crystal. They are of the same bond at a surface, at an interface or in a film, where its strain, screening and charge differ. Our shift was too large in 13 of the 14 where our defect was charged (mostly O–H), and too small in 15 of the 22 where it was neutral. On 6 shifts between two forms of a guest, mostly in heavily doped or implanted samples, r²SCAN's mean miss was 2.55 eV (89%), with every sign right. Most of that miss is from two shifts in SiO₂ between forms of opposite charge, which it made about 2.5 times too large.", "known_error": "In our tests in r²SCAN, a cell about twice as large moved 35 shifts at 16 charged defects by a mean 0.02 eV (1.5% of their mean size) and at most 0.08, and 12 shifts at 6 neutral ones by a mean 0.04 eV (6%) and at most 0.15, at a deep defect in silicon. A cutoff of 600 eV with harder PAW files for the light elements moved 20 shifts by a mean 0.01 eV (0.7%). Like atoms' core levels in the perfect cells differ by up to 0.04 eV, and mostly by under 0.01, so a shift of under 0.1 eV means little. Searching 61 defects again, with three times the random moves, found a lower state at 7 of their 183 stable charges (4%).", "notes": ["In our tests on a few gas molecules, the frozen core of this PAW file for P made P 2p shifts about 8% larger than all-electron ΔSCF's in PySCF."], "lines": [{"line": "P 2p", "atom": "P1", "which": "the defect's own P", "neighbours_in_r²SCAN": "3 C at 1.85 to 1.88 Å", "Bader_charge_in_r²SCAN_e": 1.25, "against": "the line of P_Si(+1) in the same crystal", "shift_eV": {"r²SCAN": -2.53, "HSE06": -2.57, "PBEsol": -2.31}, "agreement_between_methods": "The three methods agree on the sign. They span 0.26 eV, or 11% of their mean size.", "parts_in_r²SCAN_eV": {"initial_state": -2.31, "screening": -0.22}, "alignment_and_images_included_in_r²SCAN_eV": -0.33, "reference_sites_in_r²SCAN": [{"neighbours": "4 C at 1.82 Å", "Bader_charge_e": 2.33}]}, {"line": "F 1s", "atom": "F2", "which": "the defect's own F", "neighbours_in_r²SCAN": "2 Si at 1.62 to 1.95 Å", "Bader_charge_in_r²SCAN_e": -0.96, "against": "the line of F_C(+1) in the same crystal", "shift_eV": {"r²SCAN": -1.27, "HSE06": -1.29, "PBEsol": -1.15}, "agreement_between_methods": "The three methods agree on the sign. They span 0.14 eV, or 11% of their mean size.", "parts_in_r²SCAN_eV": {"initial_state": -1.46, "screening": 0.19}, "alignment_and_images_included_in_r²SCAN_eV": -0.34, "reference_sites_in_r²SCAN": [{"neighbours": "2 Si at 1.79 to 1.80 Å", "Bader_charge_e": -0.99}]}, {"line": "C 1s", "atom": "C6", "which": "the C whose bonds the defect changes most, or one of several such, which is on or near a site of its own, 1.9 Å from the nearest part of the defect", "neighbours_in_r²SCAN": "1 P at 1.88 Å and 3 Si at 1.88 to 1.92 Å", "Bader_charge_in_r²SCAN_e": -2.43, "against": "the line of C on the same kind of site in the perfect crystal", "shift_eV": {"r²SCAN": 0.47, "HSE06": 0.48, "PBEsol": 0.46}, "shift_from_the_mean_line_of_all_its_sites_eV": {"r²SCAN": 0.5, "HSE06": 0.5, "PBEsol": 0.48}, "agreement_between_methods": "The three methods agree on the sign. They span 0.02 eV, or 4% of their mean size.", "parts_in_r²SCAN_eV": {"initial_state": 0.63, "screening": -0.16}, "alignment_and_images_included_in_r²SCAN_eV": 0.0, "reference_sites_in_r²SCAN": [{"share": 0.5, "neighbours": "4 Si at 1.88 to 1.90 Å", "Bader_charge_e": -2.73, "shift_from_the_mean_eV": -0.03}, {"is_this_atom's": true, "share": 0.5, "neighbours": "4 Si at 1.89 Å", "Bader_charge_e": -2.73, "shift_from_the_mean_eV": 0.03}]}], "structure_in_r²SCAN": {"shape": "One P lies on a 4-fold site of Si, with 3 C at 1.85 to 1.88 Å. One F lies 0.90 Å from a 4-fold site of C, with 2 Si at 1.62 to 1.95 Å. Those two atoms are 2.55 Å apart. The site of Si that holds P is of kind 2 of 2, which has 4 C at 1.89 to 1.90 Å in the perfect crystal. The site of C that holds F is of kind 2 of 2, which has 4 Si at 1.89 Å in the perfect crystal.", "largest_force_eV_per_Å": 0.03, "triplet_above_the_closed_shell_at_this_structure_and_k_point_eV": 1.46, "nearest_and_most_shifted_atoms": {"columns": "atom, x, y and z (Å from the defect's middle), Bader charge (e), and initial-state shift (eV; C 1s, F 1s, P 2p and Si 2p) from its own site in the perfect crystal, or for one of the defect's own atoms from its reference", "rows": ["P1 0.971 0.320 0.764 +1.25 -2.31", "F2 -0.971 -0.320 -0.764 -0.96 -1.46", "Si3 -0.683 -0.546 -2.342 +2.86 +0.69", "C4 0.962 0.331 2.614 -2.47 +0.50", "C5 2.465 -0.540 0.067 -2.46 +0.58", "C6 0.940 2.056 0.055 -2.43 +0.63", "Si7 -2.133 0.066 0.760 +2.25 +0.38", "C8 -0.631 1.265 -2.619 -2.75 -0.11", "Si9 -0.822 -2.245 0.814 +1.90 -0.35", "C10 -2.227 -1.505 -2.603 -2.75 -0.07", "C11 -2.133 1.966 0.055 -2.64 +0.18", "C12 0.898 -1.454 -2.526 -2.75 +0.22", "C13 -3.729 -0.617 0.014 -2.73 -0.09", "Si14 -2.171 2.063 -1.851 +2.72 +0.06", "Si15 -3.722 -0.593 -1.874 +2.74 +0.05", "Si16 2.478 -0.580 3.220 +2.75 -0.02", "C17 0.817 -3.137 0.056 -2.64 +0.35", "C18 -0.641 -0.575 -5.019 -2.73 +0.27"]}, "references": {"F_C(+1)": "One F lies 0.86 Å from a 4-fold site of C, with 2 Si at 1.79 to 1.80 Å. The site of C that holds F is of kind 2 of 2, which has 4 Si at 1.89 Å in the perfect crystal.", "P_Si(+1)": "One P lies on a 4-fold site of Si, with 4 C at 1.82 Å. The site of Si that holds P is of kind 1 of 2, which has 4 C at 1.88 to 1.89 Å in the perfect crystal."}, "primitive_cell_Å": ["3.0779 0.0000 0.0000", "-1.5390 2.6655 0.0000", "0.0000 0.0000 10.0772"], "supercell_matrix": [[0, 4, 0], [2, -1, -1], [-5, -2, 0]], "nearest_image_Å": 12.3}, "run_times": ["r²SCAN relaxation in VASP, with core levels and a triplet's single point, 3 runs (160 atoms): 224 to 4,031 s each on 16 vCPUs (AMD EPYC, Intel Xeon).", "r²SCAN relaxation of the perfect cell in VASP, with core levels and Bader charges (160 atoms): 369 s on 16 vCPUs (AMD EPYC).", "r²SCAN single point in VASP, and its Bader charges in critic2, 4 runs (160 atoms): 179 to 301 s each on 16 vCPUs (AMD EPYC).", "r²SCAN single points without a core hole and with each, in VASP, from a semilocal warm-up, 4 runs (160 atoms): 296 to 752 s each on 16 vCPUs (AMD EPYC).", "HSE06 single point without a core hole, in VASP, from a semilocal warm-up, 4 runs (160 atoms): 336 to 651 s each on 16 vCPUs (AMD EPYC, Intel Xeon).", "HSE06 single point with a core hole, in VASP, from a semilocal warm-up, 7 runs (160 atoms): 548 to 857 s each on 16 vCPUs (AMD EPYC).", "PBEsol single points without a core hole and with each, in VASP, from a semilocal warm-up, 4 runs (160 atoms): 174 to 360 s each on 16 vCPUs (AMD EPYC).", "PBEsol single point without a core hole, in VASP, from a semilocal warm-up (160 atoms): 72 s on 16 vCPUs (AMD EPYC)."]}